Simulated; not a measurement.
{"title": "On fluorinated bixbyite In₂O₃(111), with 3.4 F per nm², AlCl(CH₃)₂ hands one CH₃ to one In atom that has 1 already, and leaves with one of the surface's halogen atoms", "sort": "barrier of a ligand exchange", "process": "A model of a step in thermal atomic layer etching. Materials and reagents are varied systematically, so this pair needn't be a known or workable etch.", "equation": "F* + AlCl(CH₃)₂ → CH₃* + AlFCl(CH₃)", "notation": "A star marks what is bound to the surface. Each gas is the one written molecule, though some would condense or form dimers, as those of Al and Ga do strongly.", "surface": "fluorinated bixbyite In₂O₃(111), with 3.4 F per nm². The reacting atom is one of the top In atoms, chosen for its bonds to F. Before any exchange it has 3 O and 3 F as neighbours, of which no F is terminal. Only paths that hand the ligand to that atom were searched. It already carries 1 CH₃ in place of as many of the surface's F, in the lowest form that a search with the potential and DFT's relaxations found. That state may be metastable, since the learned potential met a form 0.64 eV below its own lowest, in which a ligand broke up or bonded to another atom than a metal's, and which DFT didn't calculate.", "series": [{"series": "On fluorides and fluorinated surfaces, AlCl(CH₃)₂ hands one CH₃ to a metal atom that has 1 already, and leaves with one of the surface's halogen atoms", "what_changes": "the surface", "here": "fluorinated bixbyite In₂O₃(111), with 3.4 F per nm²"}, {"series": "On fluorinated bixbyite In₂O₃(111), with 3.4 F per nm², AlCl(CH₃)₂ hands one CH₃ after another to one In atom", "what_changes": "the number that the atom has already", "here": 1}], "method": {"slab": "The slab was cut from the bulk crystal, with 3 trilayers, of which the lowest is held. Some of the top layer's O were each exchanged for two F, at places that were sought with the learned potential PET-MAD and ranked in r²SCAN+rVV10. Its back has the same ending, which is held too. For this record DFT relaxed all but the 43 held atoms of the slab's 129 (In₄₈CH₃O₆₆F₁₁), in a periodic cell of 14.32 by 14.32 Å at 120° (1.78 nm²) that is 25 Å high.", "dft": "Plane-wave PAW DFT, with a cutoff of 570 eV (around which the plane waves fade out), a 2×2 mesh of k-points shifted from Γ by 0.5 and 0.5 of a step, Gaussian smearing of 0.02 eV and a dipole correction. Each gas is one molecule in a box, at the same cutoff. Structures were converged on r²SCAN+rVV10's own forces, to 0.03 eV/Å unless a doubt says otherwise, by our optimiser, in which a learned potential only chooses the next point. Each energy is then a single point with a search for lower electronic states, magnetic ones included. The values in HSE06-D3(BJ), rev-vdW-DF2, RPBE and ωB97M-V are such single points on r²SCAN+rVV10's structures, and not those methods' own minima or saddles. RPBE has no dispersion term, so can put a state that dispersion binds, as it does a large adsorbed molecule, far too high.", "search": "Paths were searched with the potential PET-MAD (PET-MAD-S 1.6, learned from r²SCAN without spin), with D3(BJ) added. From 20 choices of reacting atoms it relaxed 279 poses with the bonds half made, tried to climb from 52 of them to saddles, and drove the bonds from 52 other starts, and found 1 path. The choices were of these sorts: Al goes to a bridging F of the same In atom; Al goes to a bridging F that isn't bonded to that In atom. One of the lowest paths was then tried in DFT. A lower path, or another reaction altogether, may exist. Any barrier between the gas and the path's start wasn't searched for in DFT. Where a path's products lie above its saddle, it was ranked mostly by their energy in the potential."}, "known_errors": ["This sort missed our check against the temperatures at which chlorosilanes begin to exchange Cl for F on fluoride powders, which tests only an order. Over 14 cases, the path's highest point over the free reagent in r²SCAN+rVV10 put 16 of 22 like pairs (73%) in the measured order, where the mark was 75% and chance gives 50%. No other reagent or sort of surface was tested. Si(CH₃)₄, which doesn't react, lay above SiCl₄ on 5 of the 5 fluorides that have both values, where the mark was 5 of 6. No single step's measured barrier was found.", "A search with twice the effort and another seed led DFT to a highest saddle or a product over 0.1 eV lower in 8 of 28 repeated cases (by up to 1.19 eV), and to another sort of outcome in 3. On bare oxides alone, it found a lower one in 4 of 7. A finer k-mesh changed 14 cases' energies by 0.003 eV on average (0.4% of their mean size), and by at most 0.01.", "Molecules and crystals passed our check of the changes between like cases, against measured or tabulated enthalpies, which include the vibrations that these energies lack. r²SCAN+rVV10's mean errors, with their shares of the enthalpies' mean size, were 0.17 eV (5%) for 19 sublimations of halides, 0.10 eV (9%) for 13 gaseous dimers and adducts, 0.31 eV (33%) for 9 gas reactions that each exchange two to four F for Cl (half of it from InF₃ alone) and 0.33 eV (35%) for 4 reactions that form gaseous acetylacetonates. In the first two groups its values mostly lie above the enthalpies. On r²SCAN+rVV10's structures the four shares were 4, 8, 50 and 52% in HSE06-D3(BJ); 11, 10, 39 and 46% in rev-vdW-DF2; 43, 42, 41 and 53% in RPBE; 4, 5, 35 and 24% in ωB97M-V.", "Energies are electronic ones, extrapolated to no smearing, with no zero-point, thermal or entropy terms and no spin–orbit coupling. They hold for this slab and coverage, and the slab's size wasn't varied for this case.", "No deeper bound state was searched for in this case."], "reacting_bonds": {"site_and_mechanism": "Al goes to a bridging F that isn't bonded to that In atom", "bonds_to_form": ["C136–In102", "Al130–F125"], "bonds_to_break": ["Al130–C136"], "bonds_free_to_break_or_stay": ["F125–In104", "F125–In111"]}, "outcome": "No saddle was found, and the barrier is unknown. A rough scan of the bonds' lengths rose 0.59 eV above both the path's start and the products apart.", "values": [{"quantity": "barrier", "definition": "No saddle was found, in r²SCAN+rVV10. The other methods didn't test that.", "eV": null}, {"quantity": "adsorption energy", "definition": "The energy of the adsorbed complex less that of the reactants apart. It's negative where the gas binds. That state is a chemically bound adduct, with Al130–F125 formed. Only places near the reacting sites were searched.", "eV": {"HSE06-D3(BJ)": -2.48, "rev-vdW-DF2": -2.04, "RPBE": -1.15}}, {"quantity": "reaction energy", "definition": "The energy of the products apart less that of the reactants apart. It's negative where the step releases energy. The surface after was relaxed from this path's end, and may not be in its lowest form.", "eV": {"r²SCAN+rVV10": -0.31, "HSE06-D3(BJ)": -0.42, "rev-vdW-DF2": -0.4, "RPBE": -0.25, "ωB97M-V": -0.34}, "agreement": "The slab's 4 methods with dispersion agree on the sign, and span 0.11 eV, or 35% of r²SCAN+rVV10's value. RPBE, without dispersion, has the same sign as r²SCAN+rVV10."}], "notes": ["Once the gas had left, the ligand moved to another atom, from In102 to In111."], "states": {"about": "All of these are r²SCAN+rVV10's, unless a key names another method. An atom's number is its place in the cell, and a bonded neighbour is any atom within about 1.3 times the sum of the covalent radii, which at a saddle can be a mere contact. Energies count from the surface before the step, with any arriving gas far away. Stiff vibrations are the harmonic ones above 1300 cm⁻¹, of the atoms around the reacting bonds alone. A slab's gap and edges are those of the whole thin slab at its k-points, surface states and underside included, so they aren't the material's own. Those points omit Γ, so they can overstate even the slab's gap, and serve only to compare states. Where a molecule has no bound empty level, its LUMO is a state of its box. The dipole is the whole cell's, and is positive where its positive end is on top.", "in_order": [{"state": "the surface before the step", "is": "a minimum", "lengths_Å": {"F125–In104": 2.26, "F125–In111": 2.2}, "bonded_neighbours_Å": {"In102": "O85 2.12, O84 2.18, O86 2.18, C126 2.20, F121 2.39, F122 2.41", "In104": "O114 2.14, O89 2.15, O117 2.20, O80 2.24, O94 2.28, F125 2.26", "In111": "O89 2.08, O92 2.14, O118 2.17, O86 2.28, F125 2.20, F121 2.23", "F125": "In111 2.20, In104 2.26"}, "bader_charges_e": {"In102": 1.79, "In104": 1.99, "In111": 2.02, "F125": -0.79}, "gap_eV": {"r²SCAN+rVV10": 2.02, "HSE06-D3(BJ)": 2.98}, "band_edges_from_the_vacuum_eV": {"r²SCAN+rVV10": {"highest_filled": -7.12, "lowest_empty": -5.1}, "HSE06-D3(BJ)": {"highest_filled": -7.81, "lowest_empty": -4.83}}, "dipole_e_Å": 0.17}, {"state": "the arriving gas", "is": "a molecule of AlC₂H₆Cl", "lengths_Å": {"Al130–C136": 1.94}, "stiff_vibrations_per_cm": [1443, 1443, 3023, 3087, 3108], "bonded_neighbours_Å": {"Al130": "C136 1.94, C132 1.94, Cl131 2.11", "C136": "H137 1.09, H138 1.09, H139 1.09, Al130 1.94"}, "bader_charges_e": {"Al130": 2.36, "C136": -0.77}, "homo_lumo_gap_eV": {"r²SCAN+rVV10": 5.82, "HSE06-D3(BJ)": 6.49}}, {"state": "the adsorbed complex", "is": "a minimum off the path, the lowest that was found with the gas whole, which may lie at another site", "lengths_Å": {"Al130–C136": 1.94, "Al130–F125": 1.75, "Cl131–In104": 2.79}, "stiff_vibrations_per_cm": [1446, 1447, 3010, 3081, 3089], "bonded_neighbours_Å": {"In104": "O114 2.10, O89 2.14, O117 2.18, O80 2.19, O94 2.26, Cl131 2.79", "F125": "Al130 1.75, In97 2.20", "C136": "H137 1.09, H139 1.09, H138 1.09, Al130 1.94"}, "bader_charges_e": {"In104": 1.94, "F125": -0.88, "Al130": 2.43, "Cl131": -0.77, "C136": -0.74, "sum over the atoms from the gas": 0.13}, "gap_eV": {"r²SCAN+rVV10": 1.57, "HSE06-D3(BJ)": 2.44}, "dipole_e_Å": 0.12, "other_bonds_since_the_reactants": "In97–F125, In104–Cl131 and In111–Cl131 formed"}, {"state": "the path's start", "is": "a minimum", "energy_eV": -2.21, "lengths_Å": {"C136–In102": 6.59, "Al130–F125": 1.76, "Al130–C136": 1.94, "F125–In104": 3.52, "F125–In111": 2.19}, "other_bonds_since_the_reactants": "In104–Cl131 formed"}, {"state": "the path's end", "is": "no minimum, but the point to which the atoms were dragged", "energy_eV": 0.28, "lengths_Å": {"C136–In102": 2.73, "Al130–F125": 1.67, "Al130–C136": 3.42, "F125–In104": 4.06, "F125–In111": 4.1}, "other_bonds_since_the_reactants": "In97–F125, In104–Cl131 and In111–C136 formed, and In111–F121 parted"}, {"state": "the surface after the step", "is": "a minimum", "lengths_Å": {"C136–In102": 4.78}, "stiff_vibrations_per_cm": [1432, 1450, 3008, 3095, 3123], "bonded_neighbours_Å": {"In102": "O85 2.15, O86 2.18, O84 2.18, C126 2.23, F121 2.23, F122 2.38", "In104": "O114 2.08, O89 2.10, O80 2.14, O117 2.18, O94 2.30", "In111": "O89 2.15, O92 2.23, O118 2.24, O86 2.27, C136 2.17, F121 2.51", "C136": "H138 1.09, H137 1.09, H139 1.09, In111 2.17"}, "bader_charges_e": {"In102": 1.82, "In104": 1.91, "In111": 1.76, "C136": -0.35}, "gap_eV": {"r²SCAN+rVV10": 1.59}, "band_edges_from_the_vacuum_eV": {"r²SCAN+rVV10": {"highest_filled": -6.58, "lowest_empty": -4.99}, "HSE06-D3(BJ)": {"highest_filled": -7.11, "lowest_empty": -4.73}}, "dipole_e_Å": 0.25, "other_bonds_since_the_reactants": "In111–C136 formed"}, {"state": "the leaving gas", "is": "a molecule of AlCH₃ClF", "lengths_Å": {"Al130–F125": 1.64}, "bonded_neighbours_Å": {"F125": "Al130 1.64", "Al130": "F125 1.64, C132 1.92, Cl131 2.09"}, "bader_charges_e": {"F125": -0.89, "Al130": 2.44}, "homo_lumo_gap_eV": {"r²SCAN+rVV10": 6.88, "HSE06-D3(BJ)": 7.41}}]}, "structures": {"about": "Positions in Å of the reacting groups and the atoms that hold them, with the vacuum along +z. The minima and saddles are r²SCAN+rVV10's. The slab is periodic in its plane, so two bonded atoms may be printed a cell apart.", "the path's start": "O80 6.86 0.07 11.15; O84 15.99 1.00 12.27; O85 14.35 -1.83 12.34; O86 12.67 1.00 12.30; O89 9.05 0.74 12.67; O92 10.76 -1.73 12.44; O94 7.52 -2.14 12.84; In102 14.35 0.06 13.34; In104 7.13 0.07 13.35; In111 10.94 0.18 13.37; O114 5.26 -0.81 13.71; O117 6.99 2.21 13.82; O118 10.87 2.26 13.98; F121 12.61 -1.03 14.30; F122 16.14 -1.08 14.34; F125 10.06 -0.94 15.02; C126 14.47 1.42 15.09; Al130 9.07 -1.54 16.35; Cl131 7.40 -0.10 15.97; C132 8.45 -3.35 15.89; H133 9.25 -4.06 15.63; H134 7.97 -3.79 16.78; H135 7.67 -3.38 15.12; C136 9.93 -1.17 18.06; H137 10.88 -1.71 18.15; H138 10.14 -0.11 18.19; H139 9.31 -1.48 18.91", "the surface after the step": "O80 6.84 0.05 11.08; O84 15.97 0.99 12.29; O85 14.38 -1.83 12.31; O86 12.58 0.97 12.38; O89 9.02 0.77 12.62; O92 10.76 -1.73 12.48; O94 7.54 -2.14 12.89; In102 14.31 0.05 13.35; In104 7.12 0.10 13.20; In111 10.84 0.19 13.62; O114 5.31 -0.78 13.76; O117 6.98 2.15 13.90; O118 10.81 2.40 13.96; F121 12.78 -1.20 14.37; F122 16.15 -1.08 14.35; C126 14.47 1.43 15.09; C136 10.09 -0.46 15.55; H137 10.14 -1.55 15.64; H138 10.72 -0.04 16.33; H139 9.07 -0.12 15.72"}, "run_times": ["search for low forms with the learned potential PET-MAD and D3(BJ), 2 runs (129 to 132 atoms): 1,470 to 2,471 s each on 16 vCPUs (AMD EPYC).", "r²SCAN+rVV10 relaxation, with the learned potential PET-MAD choosing the steps, 12 runs (126 to 139 atoms): 103 to 758 s each on 16 vCPUs (AMD EPYC, Intel Xeon).", "r²SCAN+rVV10 single point, with a search for lower electronic states, 14 runs (126 to 139 atoms): 194 to 753 s each on 16 vCPUs (AMD EPYC, AMD EPYC 9755, Intel Xeon).", "search for a molecule's low forms with the learned potential OrbMol-v2, 2 runs (7 to 10 atoms): 16 to 21 s each on 8 vCPUs (AMD EPYC).", "search for the step's paths with the learned potential PET-MAD and D3(BJ) (139 atoms): 22,556 s on 16 vCPUs (AMD EPYC).", "r²SCAN+rVV10 relaxation of a molecule in the DFT code, with the learned potential PET-MAD choosing the steps, 3 runs (7 to 10 atoms): 19 to 35 s each on 8 vCPUs (AMD EPYC).", "r²SCAN+rVV10 single point of a molecule in the DFT code, with a search for lower electronic states, 5 runs (7 to 10 atoms): 25 to 54 s each on 8 vCPUs (AMD EPYC).", "r²SCAN+rVV10 search for saddles and their ends in the DFT code, with the learned potential PET-MAD choosing the steps (139 atoms): 9,533 s on 16 vCPUs (Intel Xeon).", "rev-vdW-DF2 single point of a molecule in the DFT code, with a search for lower electronic states, 4 runs (7 to 10 atoms): 18 to 60 s each on 8 vCPUs (AMD EPYC, Intel Xeon).", "RPBE single point of a molecule in the DFT code, with a search for lower electronic states, 4 runs (7 to 10 atoms): 11 to 29 s each on 8 vCPUs (AMD EPYC, Intel Xeon).", "HSE06-D3(BJ) single point of a molecule in the DFT code, with a search for lower electronic states, 4 runs (7 to 10 atoms): 29 to 42 s each on 8 vCPUs (AMD EPYC, AMD EPYC 9755).", "ωB97M-V single point of a molecule in the DFT code, with a search for lower electronic states, 2 runs (7 to 10 atoms): 50 to 140 s each on 8 vCPUs (AMD EPYC, Intel Xeon).", "rev-vdW-DF2 single point, with a search for lower electronic states, 4 runs (126 to 132 atoms): 167 to 246 s each on 16 vCPUs (AMD EPYC, Intel Xeon, Intel Xeon 6975P-C).", "RPBE single point, with a search for lower electronic states, 4 runs (126 to 132 atoms): 143 to 239 s each on 16 vCPUs (AMD EPYC, Intel Xeon).", "HSE06-D3(BJ) single point, with a search for lower electronic states (129 atoms): 36 s on one H100.", "ωB97M-V single point, with a search for lower electronic states (129 atoms): 112 s on one H100.", "rev-vdW-DF2 single points on 2 structures in the DFT code, with a search for lower electronic states (139 atoms): 358 s on 16 vCPUs (AMD EPYC).", "RPBE single points on 2 structures in the DFT code, with a search for lower electronic states (139 atoms): 672 s on 16 vCPUs (Intel Xeon).", "HSE06-D3(BJ) single points on 2 structures in the DFT code, with a search for lower electronic states (139 atoms): 74 s on one H100.", "ωB97M-V single points on 2 structures in the DFT code, with a search for lower electronic states (139 atoms): 232 s on one H100.", "r²SCAN+rVV10 force constants by finite differences in the DFT code, 3 runs (129 to 139 atoms): 1,493 to 3,251 s each on 16 vCPUs (AMD EPYC 9755, Intel Xeon).", "r²SCAN+rVV10 force constants by finite differences in the DFT code, 2 runs (7 to 10 atoms): 81 to 123 s each on 8 vCPUs (AMD EPYC, AMD EPYC 9755).", "HSE06-D3(BJ) single point, with a search for lower electronic states, 3 runs (126 to 132 atoms): 31 to 46 s each on one H200.", "ωB97M-V single point, with a search for lower electronic states, 3 runs (126 to 132 atoms): 99 to 112 s each on one H200.", "r²SCAN+rVV10 relaxation of a molecule in the DFT code, with the learned potential OrbMol-v2 choosing the steps, 2 runs (7 to 10 atoms): 19 to 20 s each on 16 vCPUs (AMD EPYC).", "a run of the DFT code that needed more memory, 2 runs (7 to 10 atoms): 33 to 47 s each on 8 vCPUs (AMD EPYC).", "ωB97M-V single point of a molecule in the DFT code, with a search for lower electronic states, 2 runs (7 to 10 atoms): 16 to 17 s each on one H200."]}